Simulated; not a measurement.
{"formula": "GaAs", "space_group": "P6_3mc", "property": "point defect", "of": {"defect": "Ga on As's site"}, "method": {"name": "HSE06 supercell at one k-point, with the atoms held where r²SCAN left them after a search in PBEsol, and corrected for its size", "program": "VASP 6.6.1, with our DFT code for the band gap and the permittivities, and pydefect 0.10.1 for the correction", "known_error": "This sort of defect wasn't checked systematically, but donors' levels deeper than 0.1 eV were 0.3 eV from measured ones on average, and anion vacancies' 0.5 eV."}, "notes": ["Charges from +2 to −2 were calculated, in a supercell of 48 atoms whose images lie 10.4 Å apart. There, at one mean-value k-point, away from Γ, VASP relaxed 16 defect structures with PBEsol, and then, with r²SCAN, the best at each charge that the defect held. A relaxation stops, often at its first step in the second functional, once it is predicted to gain under 4 meV more in the first or 8 meV in the second, and that gain is counted. One that runs out of steps may have up to 50 meV left. The size correction (after Kumagai and Oba) uses a static permittivity of 12.7 to 13.4 by axis.", "Each charge's spin was chosen at a k-point that splits degenerate levels, and in PBEsol unless another came close there, so a higher one may be the true one. Only the nearest neighbours are listed, so longer bonds may be left out."], "caution": "Some of these results are doubtful; see the notes after them.", "values": {"host_band_gap_eV": 1.34, "stable_charges": [0, -1, -2], "transition_levels": [{"charges": "0/-1", "above_valence_band_eV": null, "below_conduction_band_eV": null}, {"charges": "-1/-2", "above_valence_band_eV": 0.78, "below_conduction_band_eV": 0.56}]}, "structure": {"cell": {"a": 3.994, "c": 6.587}, "sites": [["Ga", "2b", "1/3", "2/3", 0], ["As", "2b", "1/3", "2/3", 0.3739]], "relaxed_in": "r²SCAN", "starting_structure": "a calculated one from the Open Quantum Materials Database"}, "ground_state": {"method": "r²SCAN", "program": "our DFT code", "energy_above_hull_meV_per_atom": 11, "magnetic_order": "none"}, "notes_on_the_results": {"notes": ["VASP then ran HSE06 on four of the defect's structures and on the perfect cell, with the atoms held. Those are the states that were stable in r²SCAN or might become so, and the hybrid hasn't tested any other charge. The valence-band top is the perfect cell's highest level, moved by r²SCAN's step from its k-point to the true top, and the gap of 1.3 eV is HSE06's by our DFT code.", "A carrier is widely spread in the hybrid. In so small a cell its exchange with itself and the size correction then make its level too deep, so that isn't settled. In our tests such acceptors came out 0.15 to 0.35 eV deeper than measured.", "A charge of +1 isn't counted, since its last carriers are probably the band's own, which only so small a cell holds near the defect.", "As the Fermi level rises through the gap, the defect's charge seems to go from +1 to 0, then −1, then −2. (+1/0) isn't settled, and came out 0.12 eV above the valence-band top and 1.22 eV below the conduction-band bottom. (0/−1) isn't settled, and came out 0.38 eV above the valence-band top and 0.96 eV below the conduction-band bottom. (−1/−2) lies 0.78 eV above the valence-band top and 0.56 eV below the conduction-band bottom.", "Counting from the valence-band top, the study from r²SCAN's energies, in the same gap, has (0/−1) at 0.15 eV; (−1/−2) at 0.72 eV.", "At a charge of −2, it has 4 Ga at 2.37 Å, where As had 4 Ga at 2.45 Å. At a charge of −1, with one unpaired electron and 41% of the atoms' spin on two Ga, it has 4 Ga at 2.37 to 2.46 Å, where As had 4 Ga at 2.45 Å. At a charge of 0, with two unpaired electrons and 32% of the atoms' spin on two Ga, it has 4 Ga at 2.40 to 2.49 Å, where As had 4 Ga at 2.45 Å. At a charge of +1, with one unpaired electron and 48% of the atoms' spin on three Ga, it has 4 Ga at 2.41 to 2.65 Å, where As had 4 Ga at 2.45 Å.", "At a charge of +1 a carrier has a wide orbital, which in so small a cell gains up to 0.12 eV too much by exchange with itself, so it may be bound that much less.", "In r²SCAN another spin lay about as low at a charge of 0. The hybrid wasn't run with that spin, so such a charge may be more stable than it seems here.", "The remaining notes are on the crystal's structure and ground state.", "The crystal lies 11 meV per atom above another structure of this formula, a measured one (COD 9008845) in space group F-43m.", "At its size, the gap in r²SCAN is typically 20 to 40% too narrow, by our tests, and can be under half the real one."]}, "run_times": {"this_property": ["Our DFT code, r²SCAN single point (4 atoms, 144 k-points): 5 s on 4 vCPUs (AMD EPYC).", "Our DFT code, HSE06 single point with band energies (4 atoms, 196 k-points, bands at 1 k-point): 20 s on 16 vCPUs (AMD EPYC).", "Our DFT code, r²SCAN single point with band energies (4 atoms, 320 k-points, bands at 4 k-points): 7 s on 4 vCPUs (AMD EPYC).", "Our DFT code, r²SCAN DFPT Γ-point phonons, permittivity and Born charges with their ground state (4 atoms, 320 k-points, 1,152-point k-mesh for the density and further k-points of its own for the field's response): 88 s on 4 vCPUs (AMD EPYC).", "pydefect, finite-size charge corrections, 21 runs: 2 to 3 s each on 4 vCPUs, summing to 51 s.", "Its runs, timed or not, include those on the perfect crystal, and the semilocal search for the defect's structures."]}}